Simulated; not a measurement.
{"formula": "MgZn6Ga", "space_group": "Pmm2", "property": "plasma frequency and Fermi velocity", "method": {"name": "r²SCAN", "program": "The DFT code and BoltzTraP2 26.3.1", "known_error": "In our tests on 28 metals, its plasma frequencies missed the measured ones by 13% in the median and were mostly too high, most of all in the magnets Fe and FeSn, at 1.7 and 2.6 times the measured."}, "notes": ["BoltzTraP2 interpolated the bands from 686 irreducible k-points. The sums over the Fermi surface are at 300 K, without spin–orbit coupling. The plasma frequency is Drude's, unscreened. All electrons are taken to have one mean free path λ, which isn't calculated. Correlations that make electrons heavier are left out."], "caution": "The crystal's structure or ground state is in some doubt; see the notes after the results.", "values": {"plasma_frequency_eV": 7.51, "rms_fermi_velocity_1e5_m_per_s": 11.8, "resistivity_times_mean_free_path_1e-16_ohm_m2": 10.9, "lowest_plasma_frequency_eV": 6.7, "highest_plasma_frequency_eV": 8.22, "resistivity_times_mean_free_path_along_best_axis_1e-16_ohm_m2": 9.4, "resistivity_times_mean_free_path_along_worst_axis_1e-16_ohm_m2": 13.4}, "structure": {"cell": {"a": 4.19, "b": 5.251, "c": 5.828}, "sites": [["Mg", "1a", 0, 0, 0], ["Zn", "1b", 0, 0.5, 0.1665], ["Zn", "1c", 0.5, 0, 0.658], ["Zn", "2g", 0, 0.2585, 0.5575], ["Zn", "2h", 0.5, 0.2404, 0.2409], ["Ga", "1d", 0.5, 0.5, 0.813]], "relaxed_in": "r²SCAN", "starting_structure": "a calculated one from the Alexandria database"}, "ground_state": {"method": "r²SCAN", "program": "dft", "energy_above_hull_meV_per_atom": 86, "magnetic_order": "none"}, "notes_on_the_results": {"notes": ["The plasma frequency is 8.22 eV along c, 7.53 along a and 6.70 along b, with a root mean square of 7.51. On their own k-mesh, these sums have 0.25 states per eV and atom at the Fermi level.", "The resistivity times λ is 9.40 × 10⁻¹⁶ Ω m² along c, 10.5 along a and 13.4 along b, with a harmonic mean of 10.9.", "The remaining notes are on the crystal's structure and ground state.", "The crystal's relaxation moved far from the starting structure."]}, "run_times": {"this_property": ["r²SCAN single point with band energies (8 atoms, 350 k-points, bands at 112 k-points): 28 s on 4 vCPUs (AMD EPYC).", "r²SCAN single point with band energies, 4 runs (8 atoms, 350 k-points): from 11 s (bands at 270 k-points) to 16 s (bands at 320 k-points) on 16 vCPUs (AMD EPYC), summing to 56 s.", "BoltzTraP2, band interpolation and Boltzmann transport, 3 runs (8 atoms, 7 bands): from 13 s (270 irreducible k-points) to 15 s (686 irreducible k-points) on 4 vCPUs (AMD EPYC), summing to 43 s.", "Together these used 20 vCPU-minutes."]}}